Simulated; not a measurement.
{"formula": "Zn2Mn3O8", "space_group": "Pmn2_1", "property": "effective masses", "method": {"name": "r²SCAN+U without spin–orbit coupling or phonons, as the bare bands' conductivity masses, averaged over each edge's carriers at 300 K", "program": "The DFT code and BoltzTraP2 26.3.1"}, "notes": ["A carrier's mass is the harmonic mean over directions.", "The distance to the next band is the least at one k-point, among the states within 0.1 eV of the edge.", "A density-of-states mass is that of one band with both spins which would hold as many carriers.", "The moments are held in their order, which a real crystal may have lost at 300 K. Another order, even of nearly the same energy, can halve or double a heavy mass.", "These masses can depend strongly on the U, and with the same U two codes differed by a quarter in one of our tests. Real carriers in such a crystal may hop as small polarons, which are left out.", "Coordinates of k are in the reciprocal axes of the conventional cell.", "The remaining notes are on the crystal's structure and ground state.", "In our tests on oxides, the gap in r²SCAN with a U missed measured ones by 0.5 eV on average, and was about as often too wide as too narrow.", "r²SCAN+U can choose the wrong magnetic order, or give one to a crystal that really has none."], "caution": "Some of these results are doubtful; see the notes after them.", "structure": {"cell": {"a": 5.754, "b": 4.926, "c": 9.307}, "sites": [["Zn", "2a", 0, 0.1661, 0], ["Zn", "2a", 0, 0.1698, 0.3922], ["Mn", "2a", 0, 0.8267, 0.6797], ["Mn", "4b", 0.2412, 0.6629, 0.1812], ["O", "2a", 0, 0.1611, 0.7877], ["O", "2a", 0, 0.4973, 0.5745], ["O", "2a", 0, 0.5372, 0.0676], ["O", "2a", 0, 0.8067, 0.2885], ["O", "4b", 0.221, 0.0196, 0.562], ["O", "4b", 0.2366, 0.6581, 0.7848]], "relaxed_in": "r²SCAN+U (U = 1.7 eV on Mn)", "starting_structure": "a guess, made by putting other elements into another crystal's structure, and relaxing or resizing it with learned potentials"}, "values": {"electron_mass_mₑ": 1.8, "electron_masses_by_direction_mₑ": {"along c": 1.5, "along a": 1.6, "along b": 2.6}, "electron_density_of_states_mass_mₑ": 2.9, "effective_density_of_conduction_states_at_300_K_per_cm3": 1.3e+20, "conduction_bottom_at": "near k = (0.43, 0.32, 0)", "distance_to_the_next_conduction_band_of_its_spin_eV": 0.0, "distance_to_the_conduction_bottom_of_the_other_spin_eV": 0.59, "hole_mass_mₑ": 5.4, "hole_masses_by_direction_mₑ": {"along a": 3.1, "along c": 5.8, "along b": 18}, "hole_density_of_states_mass_mₑ": 4.6, "effective_density_of_valence_states_at_300_K_per_cm3": 2.5e+20, "valence_top_at": "near k = (0, 0.37, 0)", "distance_to_the_next_valence_band_of_its_spin_eV": 0.0, "distance_to_the_valence_top_of_the_other_spin_eV": 0.28}, "ground_state": {"method": "r²SCAN+U", "program": "dft", "energy_above_hull_meV_per_atom": 0, "magnetic_order": "ferromagnetic"}, "notes_on_the_results": {"notes": ["The conduction band comes within 0.02 eV of its bottom at a point near k = (0, 0.37, 0) too.", "The gap of these bands, 1.87 eV, is well under HSE06's, 3.17, but HSE06 can overstate the gaps of such compounds, so either may be the nearer."], "on_the_method": {"known_error": "We have no test on magnets or on bands as narrow as its holes', whose masses depend strongly on the functional and the U, and whose real carriers often hop as small polarons."}}, "run_times": {"this_property": ["r²SCAN+U single point with band energies, 9 runs (26 atoms, 168 k-points, spin-polarised): from 31 s (bands at 1 k-point) to 1.8 min (bands at 160 k-points) on 16 vCPUs (AMD EPYC), summing to 13 min.", "BoltzTraP2, band interpolation and Boltzmann transport (26 atoms, 14 bands, 692 irreducible k-points): 22 s on 4 vCPUs (AMD EPYC).", "Together these used 3.4 vCPU-hours."]}}